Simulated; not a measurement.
{"material": "amorphous Hf₀.₈La₀.₂O₁.₃₈N₀.₃₅ on 4H-SiC", "family": "amorphous insulators on GaN and silicon carbide", "design": {"channel": "4H-SiC", "host": "Hf", "guest": "La", "share": 0.2, "nitrogen": 0.2}, "what": "one cell of amorphous Hf₀.₈La₀.₂O₁.₃₈N₀.₃₅", "formula": "Hf29La7N13O49", "method": "Quenched from the melt with the learned potential PET-MAD, which also gave the vibrations, and relaxed with its cell in r²SCAN (our DFT code). The gap with vibrations is from one snapshot, so its difference from the gap at rest is noisy. A gap is at Γ. It passes over one filled level for every 20 anions, and up to as many empty ones that are spread over fewer than ten atoms. The optical permittivity is from r²SCAN in VASP.", "check_against_measurements": {"summary": "Barriers for holes were compared with 18 photoemission values from three groups, mostly of simple oxides on GaN. A change of insulator within one group's values was 0.63 eV off, against 1.03 eV for predicting no change, but among the metal oxides alone it was hardly better than predicting no change. Barriers for electrons failed the same check (1.6 eV off, no better than no change), and oxynitrides, the interface's own dipole and the other properties are unchecked.", "properties": {"barrier for holes": {"bar": "missed, with an error in a change of 0.63 eV, where 0.5 was allowed and predicting no change gives 1.03", "least_change_taken_as_resolved": "0.65 eV"}}, "failed": {"barrier for electrons": "an error in a change of 1.63 eV, against a bar of 0.50 and 1.60 for predicting no change"}}, "known_limit": "Against 12 measured cases on GaN and SiC, ten of this method's conduction edges were within about 0.8 eV, as often high as low. MgO's was about 3 eV too low, and that of an oxide of Al and Ti 1.5 eV too high. So a change in the barrier for electrons between insulators was no better than predicting none.", "caveats": ["By our own rule, a cell is partly crystallised if its cations' strongest Bragg peak is over half a perfect crystal's. Glassy ones have 0.15 to 0.4 of it, and some lie between.", "The hybrid's gaps of these glasses can miss those of real films by about 2 eV either way. Silica's is 9.9 eV against a measured 8.9 (Afanas'ev and Stesmans, 2000), and MgO's barriers on GaN are 2.3 eV for holes and 0.1 for electrons, against a measured 1.2 and 2.8 (Supardan and colleagues, 2019)."], "quench_ps": 13.8, "partly_crystallised": false, "density_g_cm3": 8.775, "optical_permittivity_zz": 4.769, "gap_ev": {"r2scan": 3.51, "hse06": 4.372, "dielectric_dependent_pbe0": 4.787, "dielectric_dependent_pbe0_with_vibrations": 4.692}, "cations": {"Hf": {"anions_around": 6.103, "median_bond_angstrom": 2.123}, "La": {"anions_around": 7.429, "median_bond_angstrom": 2.548}}, "largest_force_left_ev_angstrom": 0.037, "structure_from_learned_potential": {"lattice_angstrom": [[11.016, 0.0, 0.0], [0.0, 11.016, 0.0], [0.0, 0.0, 11.016]], "sites_fractional": [["N", 0.6337, 0.6126, 0.1547], ["Hf", 0.1155, 0.8451, 0.3172], ["Hf", 0.0018, 0.3811, 0.1029], ["Hf", 0.6905, 0.766, 0.0325], ["O", 0.1712, 0.0832, 0.809], ["O", 0.7338, 0.2855, 0.6708], ["La", 0.3098, 0.031, 0.9757], ["Hf", 0.8005, 0.957, 0.2721], ["Hf", 0.2107, 0.4849, 0.5845], ["La", 0.9011, 0.7687, 0.5693], ["O", 0.7778, 0.618, 0.9611], ["N", 0.9721, 0.2549, 0.2575], ["Hf", 0.8135, 0.1039, 0.6156], ["Hf", 0.5984, 0.1899, 0.1066], ["N", 0.6121, 0.0764, 0.6502], ["O", 0.7875, 0.5879, 0.4367], ["O", 0.4741, 0.0767, 0.1621], ["O", 0.5253, 0.7988, 0.6269], ["Hf", 0.4782, 0.6357, 0.5454], ["O", 0.8475, 0.3324, 0.0016], ["Hf", 0.795, 0.2467, 0.3327], ["Hf", 0.1967, 0.7817, 0.5842], ["O", 0.3152, 0.9171, 0.6281], ["O", 0.402, 0.1454, 0.5198], ["N", 0.5123, 0.359, 0.0752], ["La", 0.9837, 0.9571, 0.8835], ["O", 0.4406, 0.3191, 0.7288], ["O", 0.7837, 0.8368, 0.4064], ["N", 0.6568, 0.4221, 0.8808], ["Hf", 0.6728, 0.5905, 0.7984], ["O", 0.3722, 0.5682, 0.2059], ["O", 0.6449, 0.8593, 0.205], ["Hf", 0.7161, 0.4707, 0.066], ["O", 0.7625, 0.9284, 0.9623], ["N", 0.5958, 0.5277, 0.6252], ["O", 0.83, 0.5676, 0.6949], ["Hf", 0.3227, 0.3336, 0.1174], ["O", 0.434, 0.7745, 0.0226], ["O", 0.2619, 0.1623, 0.1561], ["N", 0.1134, 0.4594, 0.4217], ["O", 0.088, 0.6289, 0.6101], ["Hf", 0.0914, 0.6486, 0.8225], ["O", 0.4662, 0.9478, 0.8335], ["O", 0.1749, 0.1502, 0.3745], ["O", 0.2602, 0.953, 0.2627], ["Hf", 0.4359, 0.7624, 0.8107], ["O", 0.8098, 0.9342, 0.6914], ["O", 0.9941, 0.7521, 0.9447], ["Hf", 0.5388, 0.2443, 0.6011], ["O", 0.4728, 0.968, 0.3898], ["O", 0.9836, 0.9707, 0.2541], ["La", 0.1616, 0.2956, 0.84], ["N", 0.1776, 0.7073, 0.1527], ["O", 0.0468, 0.5279, 0.983], ["O", 0.341, 0.2419, 0.9467], ["O", 0.8758, 0.1404, 0.7938], ["N", 0.0246, 0.6768, 0.3212], ["O", 0.743, 0.1123, 0.1937], ["Hf", 0.7561, 0.449, 0.5721], ["N", 0.077, 0.8849, 0.4914], ["O", 0.631, 0.3207, 0.4575], ["N", 0.8845, 0.5146, 0.1812], ["O", 0.3963, 0.291, 0.2902], ["O", 0.1101, 0.9939, 0.0446], ["Hf", 0.4809, 0.9672, 0.5677], ["Hf", 0.4654, 0.4012, 0.891], ["Hf", 0.0885, 0.115, 0.1827], ["La", 0.1775, 0.0768, 0.5994], ["N", 0.6274, 0.7708, 0.8448], ["Hf", 0.655, 0.9557, 0.8171], ["La", 0.4356, 0.8159, 0.2455], ["O", 0.2511, 0.717, 0.8777], ["Hf", 0.7582, 0.2636, 0.8605], ["O", 0.3326, 0.6607, 0.6572], ["Hf", 0.9416, 0.518, 0.357], ["O", 0.2635, 0.735, 0.4058], ["Hf", 0.9923, 0.6679, 0.1085], ["O", 0.1721, 0.3046, 0.6015], ["O", 0.6929, 0.3376, 0.2115], ["Hf", 0.2121, 0.5773, 0.3052], ["N", 0.8802, 0.3598, 0.4591], ["O", 0.6395, 0.1459, 0.9311], ["O", 0.5532, 0.6819, 0.3835], ["O", 0.1705, 0.4877, 0.766], ["O", 0.0742, 0.8167, 0.7321], ["O", 0.8429, 0.778, 0.1592], ["Hf", 0.7203, 0.6953, 0.2961], ["O", 0.9819, 0.1501, 0.5606], ["O", 0.7861, 0.0844, 0.4237], ["O", 0.3564, 0.5118, 0.4642], ["Hf", 0.0552, 0.281, 0.4415], ["Hf", 0.3568, 0.1114, 0.319], ["Hf", 0.3074, 0.6389, 0.0395], ["O", 0.4775, 0.5843, 0.8553], ["O", 0.0786, 0.2343, 0.0278], ["O", 0.3058, 0.4647, 0.9776], ["O", 0.1708, 0.428, 0.1824], ["La", 0.5265, 0.4536, 0.3048]]}, "structure_after_r2scan": {"lattice_angstrom": [[10.919, -0.28, -0.13], [-0.28, 11.216, -0.15], [-0.13, -0.15, 11.005]], "sites_fractional": [["N", 0.6398, 0.6076, 0.155], ["Hf", 0.1119, 0.8531, 0.3277], ["Hf", 0.0066, 0.3832, 0.1138], ["Hf", 0.7005, 0.7636, 0.032], ["O", 0.1586, 0.0773, 0.7958], ["O", 0.738, 0.2908, 0.6682], ["La", 0.2969, 0.0323, 0.9589], ["Hf", 0.7951, 0.9645, 0.2767], ["Hf", 0.2103, 0.4885, 0.5898], ["La", 0.9069, 0.7723, 0.5659], ["O", 0.7863, 0.6175, 0.9673], ["N", 0.9699, 0.2583, 0.2533], ["Hf", 0.8207, 0.1065, 0.6193], ["Hf", 0.5976, 0.1925, 0.1026], ["N", 0.6153, 0.0772, 0.6521], ["O", 0.7856, 0.5877, 0.4361], ["O", 0.4727, 0.077, 0.1526], ["O", 0.5635, 0.8218, 0.6152], ["Hf", 0.4919, 0.6523, 0.5531], ["O", 0.8687, 0.3416, 0.9895], ["Hf", 0.7852, 0.2506, 0.3364], ["Hf", 0.2052, 0.7906, 0.5978], ["O", 0.3284, 0.9316, 0.6206], ["O", 0.4105, 0.1432, 0.5041], ["N", 0.4979, 0.3492, 0.0796], ["La", 0.9725, 0.951, 0.8718], ["O", 0.4511, 0.3065, 0.7237], ["O", 0.7867, 0.8448, 0.4075], ["N", 0.6585, 0.4154, 0.8907], ["Hf", 0.6722, 0.5772, 0.8019], ["O", 0.3674, 0.5866, 0.2166], ["O", 0.6456, 0.8536, 0.1988], ["Hf", 0.7254, 0.4741, 0.0702], ["O", 0.7541, 0.9234, 0.9464], ["N", 0.6042, 0.5363, 0.62], ["O", 0.8426, 0.5639, 0.7055], ["Hf", 0.3062, 0.3177, 0.1082], ["O", 0.4121, 0.7346, 0.0301], ["O", 0.262, 0.1442, 0.1488], ["N", 0.1162, 0.4636, 0.4224], ["O", 0.0982, 0.6315, 0.6081], ["Hf", 0.0678, 0.6394, 0.8186], ["O", 0.4623, 0.9176, 0.8494], ["O", 0.1707, 0.1541, 0.3649], ["O", 0.2606, 0.9518, 0.2702], ["Hf", 0.4255, 0.7308, 0.8486], ["O", 0.8181, 0.9391, 0.6862], ["O", 0.9868, 0.7524, 0.9441], ["Hf", 0.5476, 0.2399, 0.5977], ["O", 0.4876, 0.973, 0.3715], ["O", 0.9816, 0.9772, 0.2652], ["La", 0.1305, 0.2849, 0.8313], ["N", 0.1687, 0.7157, 0.1701], ["O", 0.0654, 0.544, 0.9941], ["O", 0.3319, 0.2293, 0.9306], ["O", 0.8919, 0.1588, 0.7927], ["N", 0.0187, 0.6868, 0.3444], ["O", 0.7378, 0.1145, 0.1975], ["Hf", 0.7613, 0.4524, 0.5711], ["N", 0.086, 0.8932, 0.5054], ["O", 0.6336, 0.3232, 0.4511], ["N", 0.8949, 0.5178, 0.1828], ["O", 0.3828, 0.2919, 0.2865], ["O", 0.0889, 0.0062, 0.0392], ["Hf", 0.4917, 0.9687, 0.5489], ["Hf", 0.4612, 0.3841, 0.8929], ["Hf", 0.0834, 0.1168, 0.1869], ["La", 0.1922, 0.0854, 0.5851], ["N", 0.6229, 0.7476, 0.8481], ["Hf", 0.6415, 0.9238, 0.7962], ["La", 0.4269, 0.8089, 0.2364], ["O", 0.2351, 0.6878, 0.8827], ["Hf", 0.7605, 0.267, 0.8574], ["O", 0.3489, 0.6813, 0.669], ["Hf", 0.9428, 0.5236, 0.3627], ["O", 0.2676, 0.7498, 0.4195], ["Hf", 0.9874, 0.6756, 0.1099], ["O", 0.1821, 0.3093, 0.5938], ["O", 0.6958, 0.3401, 0.2066], ["Hf", 0.2168, 0.5921, 0.325], ["N", 0.8843, 0.3645, 0.4603], ["O", 0.6422, 0.1558, 0.9331], ["O", 0.5547, 0.6853, 0.384], ["O", 0.1344, 0.4756, 0.7605], ["O", 0.0719, 0.8085, 0.7359], ["O", 0.8478, 0.7852, 0.1627], ["Hf", 0.7188, 0.7001, 0.3009], ["O", 0.9878, 0.1557, 0.5576], ["O", 0.78, 0.0917, 0.4263], ["O", 0.3552, 0.5331, 0.4712], ["Hf", 0.0566, 0.2845, 0.4386], ["Hf", 0.3642, 0.1081, 0.3081], ["Hf", 0.2599, 0.6046, 0.0511], ["O", 0.4775, 0.5571, 0.8425], ["O", 0.1082, 0.256, 0.0409], ["O", 0.2985, 0.4439, 0.968], ["O", 0.1827, 0.4491, 0.178], ["La", 0.5169, 0.4552, 0.2994]]}, "run_times": ["r²SCAN and HSE06 on the channel's crystal in our DFT code (8 atoms): 8 s on 16 vCPUs (Intel Xeon).", "melt, quench and vibrations of the glass with PET-MAD, 6 runs (98 atoms): 1,783 to 2,175 s each on 4 vCPUs (AMD EPYC).", "r²SCAN relaxation of the glass in our DFT code, 6 runs (98 atoms): 280 to 659 s each on 16 vCPUs (AMD EPYC, Intel Xeon).", "levels of the glass in our DFT code, once with HSE06 and twice with dielectric-dependent PBE0, 6 runs (98 atoms): 668 to 1,405 s each on 16 vCPUs (AMD EPYC, Intel Xeon).", "melt and quench of the insulator on the channel with PET-MAD, 10 runs (274 atoms): 1,277 to 2,899 s each on 16 vCPUs (AMD EPYC).", "r²SCAN relaxation of the stack in our DFT code, 10 runs (370 atoms): 274 to 670 s each on 16 vCPUs (AMD EPYC, Intel Xeon)."]}